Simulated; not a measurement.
{"formula": "YPtSi", "space_group": "Pnma", "property": "Bader charges", "method": {"name": "r²SCAN, with Bader's analysis of the density", "program": "our DFT code", "known_error": "In our tests on over 100 crystals, our DFT code's and VASP's mean charges of an element differed by 0.01 e in the median, and by about 0.3 e at most, in perchlorates, where our DFT code's match a calculation with all the electrons."}, "notes": ["A Bader charge is not an oxidation state: in a salt it's usually smaller, and in an alloy it also counts how the atoms share the space.", "Our own script averages the atoms' charges, and gives any maximum of the density on a bond between two like atoms of a non-metal or metalloid to those atoms.", "Electrons between the atoms, as in an electride, count as an atom's unless the density has a maximum there.", "The values leave out spin–orbit coupling.", "The remaining notes are on the crystal's structure and ground state.", "A real form can lie above another if it is made at high pressure or temperature. DFT can also misrank two forms, as r²SCAN puts rutile above anatase, and hcp Co above bcc."], "caution": "The crystal's structure or ground state is in some doubt; see the notes after the results.", "structure": {"cell": {"a": 7.013, "b": 4.278, "c": 7.45}, "sites": [["Y", "4c", 0.0032, 0.25, 0.2018], ["Pt", "4c", 0.3006, 0.25, 0.916], ["Si", "4c", 0.187, 0.25, 0.5881]], "relaxed_in": "r²SCAN", "starting_structure": "a calculated one from the Materials Project"}, "values": {"mean_charges_e": {"Y": 1.77, "Pt": -1.79, "Si": 0.02}, "mean_basin_volumes_Å3": {"Y": 14.3, "Pt": 25.3, "Si": 16.2}}, "ground_state": {"method": "r²SCAN", "program": "our DFT code", "energy_above_hull_meV_per_atom": 8, "magnetic_order": "none"}, "notes_on_the_results": {"notes": ["The remaining notes are on the crystal's structure and ground state.", "The crystal lies 8 meV per atom above another structure of this formula, one built by analogy with a form of YPdSi, in space group Pmmn."]}, "run_times": {"this_property": ["Our DFT code, r²SCAN single point with Bader charges (12 atoms, 400 k-points): 15 s on 16 vCPUs (AMD EPYC)."]}}